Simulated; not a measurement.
{"formula": "Ba2Rh3IrSb4", "space_group": "P-4m2", "property": "band gap", "method": {"name": "HSE06, without phonons or spin–orbit coupling", "program": "dft", "known_error": "In our tests HSE06 closed several narrow gaps, of up to 0.3 eV, and an optical one of 0.75 eV. A zero can also be false where the real crystal has a lower symmetry."}, "notes": ["The run keeps the crystal's symmetry, so it could miss a gap that needs orbitals or charges to order.", "An atomic sphere holds only a third to three quarters of a 4d or 5d ion's spin."], "caution": "The crystal's structure or ground state is in some doubt; see the notes after the results.", "values": {"band_gap_eV": 0.0, "sizes_of_the_largest_moments_within_atomic_spheres_μB": {"Rh": 0.52, "Ir": 0.41}}, "structure": {"cell": {"a": 4.65, "c": 10.721}, "sites": [["Ba", "2g", 0, 0.5, 0.251], ["Rh", "1a", 0, 0, 0], ["Rh", "2g", 0, 0.5, 0.6197], ["Ir", "1b", 0.5, 0.5, 0], ["Sb", "1c", 0.5, 0.5, 0.5], ["Sb", "1d", 0, 0, 0.5], ["Sb", "2g", 0, 0.5, 0.8746]], "relaxed_in": "r²SCAN", "starting_structure": "a calculated one from the Alexandria database"}, "ground_state": {"method": "r²SCAN", "program": "dft", "energy_above_hull_meV_per_atom": 48, "band_gap_eV": 0.0, "band_gap_with_spin_orbit_eV": 0.0, "magnetic_order": "antiferromagnetic", "kind_of_order_is_decided_in_this_method": false}, "notes_on_the_results": {"notes": ["The remaining notes are on the crystal's structure and ground state.", "The magnetic order is undecided, since the lowest states are too close to rank with confidence. DFT often gives a metal weak moments that the real one lacks, so this one's may not be real.", "Spin–orbit coupling takes the ground state's density of states at the Fermi level from 0.50 to 0.61 per eV per atom.", "The moments vanish in a run with spin–orbit coupling, so the magnetic order that is given may exist only without it."]}, "run_times": {"this_property": ["HSE06 single point with band energies (20 atoms, 36 k-points, bands at 6 k-points, spin-polarised): 96 s on 32 vCPUs (AMD EPYC).", "HSE06 single point (20 atoms, 36 k-points, spin-polarised): 74 s on 16 vCPUs (AMD EPYC).", "Together these used 71 vCPU-minutes."]}}